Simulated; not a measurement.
{"property": "core-level binding energies and their shifts (XPS)", "surface": "bare Ir(111)", "species": "The face's own top atoms, with nothing added.", "structure_from": "r²SCAN+rVV10 in our DFT code relaxed it.", "series": ["Core levels of the close-packed faces of bare metals, changing the metal"], "slab": "The slab was cut from the bulk crystal, with 4 atomic layers. The lowest 2 are held at the bulk's places. Here its cell has 64 Ir in all, on 1.02 nm².", "definition": "A binding energy is the energy that takes one electron out of that atom's core shell, with the other electrons relaxed and the nuclei held, as in the main line of an X-ray photoelectron spectrum (XPS). It counts from the Fermi level. For a shift from a gas, the clean face's work function is added. A shift is this line less the other, so that a positive one is a higher binding energy. Its initial-state part is the change in the depth of the shell's Kohn–Sham level without a hole, and its final-state part is the rest, which is negative where the hole is better screened. Satellites, multiplets and vibrations are left out.", "method": "Plane-wave PAW DFT in VASP 6.6.1, in r²SCAN, RPBE and PBEsol, all on that one structure, with a cutoff of 450 eV, real-space projectors, Gaussian smearing of 0.15 eV, a shifted 3×3 mesh, and the Coulomb kernel cut off across the vacuum. The PAW file is Ir. Each energy is the difference of two self-consistent total energies, with and without the hole (ΔSCF). The hole is spherical and has no spin, and the rest of the core is frozen. The runs have no spin. The electron goes to the Fermi level. Our own classical correction, for a charge and its mirror image with the calculated dipole, takes out the repulsion of the hole's periodic images. Charges are Bader's, from critic2, and count the hole's own. They're only a rough guide to a shift, since a hole makes its atom's basin swell, and the border between two atoms of one element moves easily. A bond here is a distance within about 0.4 Å of the sum of two covalent radii.", "scale": "The calculation gives only differences, so each functional is made to match one measured line of each element, which no shift depends on: Ir 4f7/2 at 60.8 eV from the Fermi level in iridium (as given by the X-Ray Data Booklet).", "known_errors": "Our lab check was on faces of metals, clean and with atoms or small molecules. r²SCAN missed 19 measured shifts of the substrate's own top atoms by 0.07 eV on average, or 20% of their mean size (RPBE by 0.06 eV and PBEsol by 0.06 eV), and by 0.1 at most, and had the right sign in 15 of the 15 of 0.2 eV or more. It missed 34 binding energies by 0.20 eV on average, or 0.05% (RPBE by 0.26 eV and PBEsol by 0.27 eV), and by 0.7 at most. In a change of those from one species or surface to another it missed by 0.29 eV, or 23% of the changes' mean size. That met our own marks. No all-electron calculation has tested the frozen core of Ir. In tests on Al, Cu or Ru, a line moved by 0.02 eV on average and 0.07 at most with the holes twice as far apart, at the same coverage (6 holes, in PBEsol); by 0.01 eV on average and 0.02 at most with a finer k-mesh (6 holes, in PBEsol); by 0.04 eV on average and 0.14 at most with a cutoff of 600 eV and exact projectors (6 holes, in r²SCAN). At the top of a tall species the holes' distance moved one by 0.11 eV. No thicker slab of a metal was tested. A line also depends on its structure: bonds 0.02 Å shorter moved one molecule's Hf 4f by 0.22 eV.", "substrate": {"about": "Its own lines are of a hole in a supercell of 64 atoms of the bulk crystal, at the slab's calculated lattice. The scales' crystals have lattices of their own, so even a pure metal's line can differ a little from the one that sets its scale.", "binding_energy_eV": {"Ir 4f7/2": {"r²SCAN": 60.81, "RPBE": 60.81, "PBEsol": 60.81}}, "clean_face's_work_function_eV": {"r²SCAN": 5.56, "RPBE": 5.35, "PBEsol": 5.64}}, "lines": [{"line": "Ir 4f7/2", "atom": "Ir1", "which_is": "Ir bonded to 9 Ir", "atoms_like_it_with_itself": 16, "bond_lengths_ang": {"Ir": "2.68 to 2.71"}, "height_over_the_clean_face's_outermost_heavy_atom_ang": 0.0, "binding_energy_eV": {"r²SCAN": 60.34, "RPBE": 60.34, "PBEsol": 60.35}, "shifts": [{"from": "the substrate's own line", "eV": {"r²SCAN": -0.47, "RPBE": -0.47, "PBEsol": -0.46}, "initial-state_part_in_r²SCAN_eV": -0.46, "final-state_part_in_r²SCAN_eV": -0.01}], "in_r²SCAN": {"bader_charge_without_and_with_the_hole_e": [-0.07, -0.22], "correction_for_the_hole's_images_already_included_eV": 0.0}}, {"line": "Ir 4f7/2", "atom": "Ir2", "which_is": "Ir bonded to 12 Ir", "atoms_like_it_with_itself": 16, "bond_lengths_ang": {"Ir": "2.68 to 2.71"}, "height_over_the_clean_face's_outermost_heavy_atom_ang": -2.2, "binding_energy_eV": {"r²SCAN": 60.96, "RPBE": 60.96, "PBEsol": 60.96}, "shifts": [{"from": "the substrate's own line", "eV": {"r²SCAN": 0.15, "RPBE": 0.15, "PBEsol": 0.15}, "initial-state_part_in_r²SCAN_eV": 0.16, "final-state_part_in_r²SCAN_eV": -0.01}], "in_r²SCAN": {"bader_charge_without_and_with_the_hole_e": [0.07, -0.11], "correction_for_the_hole's_images_already_included_eV": 0.0}}], "agreement_of_the_functionals": {"shifts_whose_sign_they_agree_on": 2, "shifts_whose_sign_they_disagree_on": 0, "their_mean_span": "0.01 eV, or 3% of the shifts' mean size"}, "structure": {"about": "In Å, with z along the outward normal. The atoms with lines are numbered, and the slab's nearest atoms follow.", "cell_ang": [[10.844, 0.0, 0.0], [-5.422, 9.391, 0.0], [0.0, 0.0, 17.0]], "atoms": ["Ir1 0.00 0.00 0.00", "Ir2 -1.36 0.78 -2.18", "Ir -2.71 1.57 -4.36", "Ir -1.36 -0.78 -4.36", "Ir 0.00 1.57 -4.36", "Ir 0.00 -1.56 -2.18", "Ir 1.35 0.78 -2.18", "Ir -2.71 0.00 0.00", "Ir -1.35 2.35 0.00", "Ir -4.07 0.78 -2.18", "Ir -2.71 -1.56 -2.18", "Ir -2.71 3.13 -2.18", "Ir 0.00 3.13 -2.18", "Ir -1.35 -2.35 0.00", "Ir 1.36 -2.35 0.00", "Ir 2.71 0.00 0.00", "Ir 1.36 2.35 0.00"]}, "run_times": ["the ground state of a slab in VASP, in PBEsol and then RPBE and then r²SCAN (64 atoms): 2,135 s on 16 vCPUs (AMD EPYC).", "a core hole of a slab in VASP, in PBEsol and then RPBE and then r²SCAN, 2 runs (64 atoms): 1,116 to 1,713 s each on 16 vCPUs (AMD EPYC, Intel Xeon).", "the ground state of a crystal in VASP, in PBEsol and then RPBE and then r²SCAN (64 atoms): 3,135 s on 16 vCPUs (AMD EPYC).", "a core hole of a crystal in VASP, in PBEsol and then RPBE and then r²SCAN (64 atoms): 2,393 s on 16 vCPUs (AMD EPYC)."]}